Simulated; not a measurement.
{"formula": "NaLiNpS3", "space_group": "P2_1/m", "property": "orbital make-up of the electronic states", "method": {"name": "r²SCAN, with Löwdin's projections of the states", "program": "our DFT code", "known_error": "In our tests on 61 crystals, our DFT code and VASP agreed within 0.05 eV on a centre and 1 point on a share nine times in ten, but another choice of orbitals often changes a share by 10 to 60% of itself, and typically moves a centre by 0.1 eV, or by 0.3 for an early metal's d and 0.7 for a metal's p."}, "notes": ["Our DFT code projects the states on free atoms' orbitals, made orthogonal by Löwdin's method, and our own script averages over energy, so counts and shares are approximate.", "A shell's centre is the mean energy of the middle 80% of its filled states, over all its element's atoms, and its marks are the means around their 10% and 90% points. Its count includes its share of the bonds, so a formally empty shell has one too.", "Energies are from the valence-band top, and states are counted down to −12 eV, or −17 for Np 6d and S 3p. A shell may have gaps between its marks, so its centre is a mean and needn't be a level. Weight in a distant band can pull a mark far out, and the centre too.", "In reality the 5f states of Np are much changed by spin–orbit coupling and by correlation, which are left out, so their figures are only a rough guide.", "The shares of the highest filled and the lowest empty state are means over any states that are degenerate with them. Those within 0.3 eV can differ, since a flatter band nearby can outweigh that state.", "The rest of the states lies in shells that aren't named, such as most elements' outer s, or in no orbital, as between the atoms. Most metals' empty p shells aren't projected on, so their neighbours' counts and shares take in part of that weight.", "The d shell of Np is wide enough to take in part of the neighbours' states, so its weight in the filled states can be too high.", "The remaining notes are on the crystal's structure and ground state.", "A partly filled 5f shell has several states in r²SCAN, and a calculation can end in one that is up to 0.1 eV per atom above the lowest, with another gap and another ranking of the magnetic orders.", "The ground state's moments on neptunium are the spins alone, without the orbital moments that spin–orbit coupling brings. The real moments on neptunium, and their order, may be quite different, or they may vanish.", "r²SCAN puts the filled 5f levels of neptunium too high and the empty ones too low, so the real gap may be much wider than r²SCAN's.", "With spin–orbit coupling a gap in r²SCAN is usually too narrow, so it needn't be nearer the real one than the gap without.", "r²SCAN can choose the wrong magnetic order, or give one to a crystal that really has none."], "values": {"filled_shells": {"Np 6d": {"electrons_per_atom": 2.3, "centre_eV": null, "lower_mark_eV": null, "upper_mark_eV": -1.3}, "Np 5f": {"electrons_per_atom": 3.9, "centre_eV": -0.72, "lower_mark_eV": -1.9, "upper_mark_eV": -0.1}, "S 3p": {"electrons_per_atom": 4.7, "centre_eV": -1.88, "lower_mark_eV": -3.2, "upper_mark_eV": -0.7}}, "shares_within_0.3_eV_of_the_valence_band_top_percent": {"Np 5f": 63, "S 3p": 33, "Np 6d": 2, "the rest": 2}, "shares_within_0.3_eV_of_the_conduction_band_bottom_percent": {"Np 5f": 84, "S 3p": 9, "Np 6d": 5, "the rest": 3}, "shares_of_the_highest_filled_state_percent": {"Np 5f": 63, "S 3p": 34, "Np 6d": 1, "the rest": 2}, "shares_of_the_lowest_empty_state_percent": {"Np 5f": 88, "Np 6d": 5, "S 3p": 5, "the rest": 2}}, "structure": {"cell": {"a": 6.891, "b": 4.029, "c": 9.469, "beta": 92.88}, "sites": [["Na", "2e", 0.0895, 0.25, 0.1792], ["Li", "2e", 0.7969, 0.25, 0.4755], ["Np", "2e", 0.4042, 0.25, 0.8146], ["S", "2e", 0.0835, 0.25, 0.6619], ["S", "2e", 0.4506, 0.25, 0.3312], ["S", "2e", 0.7243, 0.25, 0.0083]], "relaxed_in": "r²SCAN", "starting_structure": "a calculated one from the Alexandria database"}, "ground_state": {"method": "r²SCAN", "program": "our DFT code", "energy_above_hull_meV_per_atom": 33, "magnetic_order": "antiferromagnetic"}, "notes_on_the_results": {"notes": ["Part of Np 6d lies far down, among the s bands, which pull its lower mark down to −11.8 eV, and can pull its centre too, which comes out at −3.92 eV, so neither is given as a value."]}, "run_times": {"this_property": ["Our DFT code, r²SCAN single point with density of states (24 atoms, 54 k-points, 350-point k-mesh for the density of states, spin-polarised): 1.8 min on 16 vCPUs (Intel Xeon)."]}}